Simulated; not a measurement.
{"formula": "CrFeNi2", "space_group": "P4/mmm", "property": "plasma frequency and Fermi velocity", "method": {"name": "r²SCAN", "program": "The DFT code and BoltzTraP2 26.3.1", "known_error": "In our tests on 28 metals, its plasma frequencies missed the measured ones by 13% in the median and were mostly too high, most of all in the magnets Fe and FeSn, at 1.7 and 2.6 times the measured."}, "notes": ["BoltzTraP2 interpolated the bands from 385 irreducible k-points. The sums over the Fermi surface are at 300 K, without spin–orbit coupling. The plasma frequency is Drude's, unscreened. All electrons are taken to have one mean free path λ, which isn't calculated. Correlations that make electrons heavier are left out.", "These are the figures of the magnetic order that is given, and can change much with that order.", "The remaining notes are on the crystal's structure and ground state.", "r²SCAN puts the magnetic metals Cr, Fe and Co too low in energy beside many of their compounds, so one that has been made can seem unstable, most of all where that element is among its competing phases.", "r²SCAN can give a metal moments that are too large, or that the real one lacks, and can choose the wrong order."], "structure": {"cell": {"a": 3.591, "c": 3.542}, "sites": [["Cr", "1a", 0, 0, 0], ["Fe", "1c", 0.5, 0.5, 0], ["Ni", "2e", 0, 0.5, 0.5]], "relaxed_in": "r²SCAN", "starting_structure": "a calculated one from the Alexandria database"}, "values": {"plasma_frequency_eV": 3.36, "rms_fermi_velocity_1e5_m_per_s": 3.25, "resistivity_times_mean_free_path_1e-16_ohm_m2": 17.6, "lowest_plasma_frequency_eV": 3.25, "highest_plasma_frequency_eV": 3.59, "resistivity_times_mean_free_path_along_best_axis_1e-16_ohm_m2": 14.9, "resistivity_times_mean_free_path_along_worst_axis_1e-16_ohm_m2": 19.4, "spin_polarisation_of_current_percent": 23}, "ground_state": {"method": "r²SCAN", "program": "dft", "energy_above_hull_meV_per_atom": 83, "magnetic_order": "ferrimagnetic"}, "notes_on_the_results": {"notes": ["The plasma frequency is 3.25 eV in the ab plane and 3.59 along c, with a root mean square of 3.36.", "The resistivity times λ is 19.4 × 10⁻¹⁶ Ω m² in the ab plane and 14.9 along c, with a harmonic mean of 17.6.", "The mean plasma frequency is 2.64 eV for the majority spin and 2.09 eV for the minority spin, which add in squares. In these sums the two spins have 0.43 and 0.04 states per eV and atom, with root-mean-square velocities of 2.66 and 7.07 × 10⁵ m/s. With one relaxation time, the current's spin polarisation is 23%, in favour of the majority spin."]}, "run_times": {"this_property": ["r²SCAN single point with band energies (4 atoms, 4,394 k-points, bands at 150 k-points, spin-polarised): 25 s on 4 vCPUs (AMD EPYC).", "r²SCAN single point with band energies, 2 runs (4 atoms, 4,394 k-points, spin-polarised): 10 s (bands at 320 k-points) and 12 s (bands at 385 k-points) on 16 vCPUs (AMD EPYC).", "BoltzTraP2, band interpolation and Boltzmann transport, 2 runs (4 atoms, 12 bands): 17 s (150 irreducible k-points) and 20 s (385 irreducible k-points) on 4 vCPUs (AMD EPYC).", "Together these used 10 vCPU-minutes."]}}